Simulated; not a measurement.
{"formula": "Rb2Mg2TeO6", "space_group": "C2/m", "property": "Bader charges", "method": {"name": "r²SCAN, with Bader's analysis of the density", "program": "our DFT code", "known_error": "In our tests on over 100 crystals, our DFT code's and VASP's mean charges of an element differed by 0.01 e in the median, and by about 0.3 e at most, in perchlorates, where our DFT code's match a calculation with all the electrons."}, "notes": ["A Bader charge is not an oxidation state: in a salt it's usually smaller, and in an alloy it also counts how the atoms share the space.", "Our own script averages the atoms' charges, and gives any maximum of the density on a bond between two like atoms of a non-metal or metalloid to those atoms.", "The values leave out spin–orbit coupling.", "The remaining notes are on the crystal's structure and ground state.", "The gap in r²SCAN is typically 20 to 30% too narrow, by our tests."], "structure": {"cell": {"a": 5.399, "b": 9.236, "c": 6.832, "beta": 107.68}, "sites": [["Rb", "4g", 0, 0.1713, 0], ["Mg", "4h", 0, 0.3347, 0.5], ["Te", "2c", 0, 0, 0.5], ["O", "4i", 0.2464, 0, 0.3427], ["O", "8j", 0.2121, 0.1547, 0.6614]], "relaxed_in": "r²SCAN", "starting_structure": "a calculated one from the Alexandria database"}, "values": {"mean_charges_e": {"Rb": 0.86, "Mg": 1.75, "Te": 3.34, "O": -1.43}, "mean_basin_volumes_Å3": {"Rb": 22.8, "Mg": 4.8, "Te": 8.7, "O": 15.8}}, "ground_state": {"method": "r²SCAN", "program": "our DFT code", "energy_above_hull_meV_per_atom": 0, "magnetic_order": "none"}, "notes_on_the_results": {"notes": ["The basins leave out 2% of the cell, where the density is under 0.001 electrons per bohr³."]}, "run_times": {"this_property": ["Our DFT code, r²SCAN single point with Bader charges (11 atoms, 245 k-points): 31 s on 4 vCPUs (AMD EPYC)."]}}